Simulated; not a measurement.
{"formula": "K2CaThF8", "space_group": "I-4m2", "property": "spin–orbit splittings at the band edges", "method": {"name": "r²SCAN with spin–orbit coupling", "program": "dft", "known_error": "In our tests on 11 semiconductors with no atom heavier than tellurium, r²SCAN's split-off energies were typically 5% under the measured ones (in Carrier and Wei, arXiv:cond-mat/0403409), while its gaps are usually too narrow, and its spin splittings have had only one test against measurement (Sakano et al., arXiv:1205.3005)."}, "notes": ["The bands, and so the gap, were made self-consistent with spin–orbit coupling, with no atom moved.", "The remaining notes are on the crystal's structure and ground state.", "The gap of a halide in r²SCAN is typically 25 to 35% too narrow, by our tests."], "structure": {"cell": {"a": 5.875, "c": 11.13}, "sites": [["K", "2a", 0, 0, 0], ["K", "2c", 0, 0.5, 0.25], ["Ca", "2b", 0, 0, 0.5], ["Th", "2d", 0, 0.5, 0.75], ["F", "16j", 0.214, 0.2562, 0.6272]], "relaxed_in": "r²SCAN", "starting_structure": "a calculated one from the Alexandria database"}, "values": {"r²SCAN_gap_without_the_coupling_eV": 7.55, "r²SCAN_gap_with_the_coupling_eV": 7.54, "valence_top_at": "Γ", "conduction_bottom_at": "Γ", "valence_spin_splitting_meV": 0, "valence_spin_splitting_coefficient_α_eV_Å": "under 0.05", "conduction_spin_splitting_meV": 0, "conduction_spin_splitting_coefficient_α_eV_Å": "under 0.05"}, "ground_state": {"method": "r²SCAN", "program": "dft", "energy_above_hull_meV_per_atom": 35, "magnetic_order": "none"}, "notes_on_the_results": {"notes": ["Without the coupling, neither edge is a threefold level that lies clear of the other bands, so no split-off energy is given.", "Spins at the valence edge: the band's two branches lie within 1 meV of each other. Near Γ they have no splitting that is linear in k, or one with a coefficient under 0.05 eV Å. The fit gives about 0.018, which is too small to be resolved here.", "Spins at the conduction edge: the band's two branches lie within 1 meV of each other. Near Γ they have no splitting that is linear in k, or one with a coefficient under 0.05 eV Å. The fit gives about 0.022, which is too small to be resolved here."]}, "run_times": {"this_property": ["r²SCAN+SOC single point with band energies (12 atoms, 75 k-points, with a search for the band edges over many further k-points): 36 s on 16 vCPUs (Intel Xeon)."]}}